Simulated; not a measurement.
{"material": "WB₂ on AlSb(001)", "family": "metallic compounds on III–V and II–VI semiconductors", "design": {"semiconductor": "AlSb", "face": "(001)", "contact": "WB2"}, "name": "WB₂ on AlSb(001)", "semiconductor": "AlSb", "semiconductor_face": "(001)", "contact": "WB2", "contact_structure": "relaxed from COD 1510852", "contact_space_group": "P6_3/mmc", "spin": "none, so any magnetic order is left out", "terminating_element": null, "segregated_element": null, "method": "Periodic cells of alternating semiconductor and contact, each with two interfaces and its own orientation of the contact, which takes the strain. The learned potential PET-MAD chose each cell's endings and arrangement. Our DFT code then relaxed all but the semiconductor's middle in r²SCAN (PAW, 480 eV). A barrier joins r²SCAN's Fermi level to the bulk's HSE06 band edges through the electrostatic potential in that middle, with spin–orbit coupling in the valence edge. It and the interface energy are means of the cell's two interfaces. The interface energy is against the bulk semiconductor and the strained contact, whose strain energy is the learned potential's, at the chemical potentials given, which are in the middle of any range that is left free, and against the pure element for any added atoms. That with no reservoir has each cell at the potentials that favour it least, of those that the two crystals allow. A relaxation has settled once its forces are under 0.12 eV/Å and the next step promises under 0.03 eV, or once they are under 0.35 eV/Å and two steps have gained under 0.03 eV.", "check_against_measurements": {"summary": "This method failed its comparison with measurements on such contacts. Against 47 published barriers of cleanly laid contacts on III–V crystals, nearly all pure metals and two on an antimony-covered face, it was 0.30 eV off (root mean square), and 0.19 eV too low on average. The difference between two contacts on one crystal was 0.22 eV off, which is worse than the 0.17 eV of predicting none, though the difference between two semiconductors under one metal did beat that. These compounds, the ordered alloys and interface energies are unchecked. So these values are this method's, and aren't known to be a real contact's.", "properties": {}}, "notes": ["every interface is clean and at 0 K; the search lets the outer 3 to 4 Å of each crystal mix, which for a reactive metal can take up most or all of the contact, as that may be only 11 Å thick", "the search is short and can miss the lowest arrangement, and the barriers have no image lowering or band bending", "the k-mesh is shifted to leave out the zone's centre, so states at a band's very edge aren't sampled; a negative barrier means that the Fermi level lies in the band, and its size is rough", "VASP supplied the band edges' small steps from the k-mesh to the true extrema, and the spin–orbit shift"], "electron_barrier_eV": 0.89, "hole_barrier_eV": 0.68, "hse06_band_gap_eV": 1.57, "interface_energy_J_per_m2": 1.32, "interface_energy_with_no_reservoir_J_per_m2": 1.96, "values_are": "means over the cells", "cells_without_a_result": 0, "barrier_standard_error_eV": 0.1, "barrier_standard_error_is": "from the 0.14 eV by which such a contact's cells usually scatter", "chemical_potentials_against_the_elements_eV": {"Al": -0.27, "Sb": -0.27, "W": -0.5, "B": -0.25}, "cells": [{"contact_face": "(0001)", "contact_strains_percent": [0.6, -3.2], "area_angstrom2": 114.6, "formula": "Al55B150Sb48W60", "electron_barrier_eV": 0.9, "hole_barrier_eV": 0.67, "interface_energy_J_per_m2": 1.32, "rough_electron_barriers_at_the_semiconductors_upper_and_lower_faces_from_the_field_in_its_middle_eV": [1.02, 0.78], "k_mesh": [4, 2, 1], "largest_force_eV_per_angstrom": 0.059, "relaxation_settled": true, "thickest_mixed_layer_angstrom": 0.0, "contact_atoms": 210, "contact_atoms_over_3.6_angstrom_from_the_semiconductors": 142, "structure_from_the_learned_potential": {"lattice_angstrom": [[-8.74, 0.0, 0.0], [-4.37, -13.11, 0.0], [-3.992, -1.737, 42.833]], "species": ["B", "B", "B", "B", "B", "B", "B", "B", "B", "B", "B", "B", "B", "B", "B", "W", "W", "W", "W", "W", "W", "W", "W", "W", "W", "W", "W", "W", "W", "W", "B", "B", "B", "B", "B", "B", "B", "B", "B", "B", "B", "B", "B", "B", "B", "B", "B", "B", "B", "B", "B", "B", "B", "B", "B", "B", "B", "B", "B", "B", "Al", "Al", "Al", "Al", "Al", "Al", "Al", "Sb", "Sb", "Sb", "Sb", "Sb", "Sb", "Al", "Al", "Al", "Al", "Al", "Al", "Sb", "Sb", "Sb", "Sb", "Sb", "Sb", "Al", "Al", "Al", "Al", "Al", "Al", "Sb", "Sb", "Sb", "Sb", "Sb", "Sb", "Al", "Al", "Al", "Al", "Al", "Al", "Sb", "Sb", "Sb", "Sb", "Sb", "Sb", "Al", "Al", "Al", "Al", "Al", "Al", "Sb", "Sb", "Sb", "Sb", "Sb", "Sb", "Al", "Al", "Al", "Al", "Al", "Al", "Sb", "Sb", "Sb", "Sb", "Sb", "Sb", "Al", "Al", "Al", "Al", "Al", "Al", "Sb", "Sb", "Sb", "Sb", "Sb", "Sb", "Al", "Al", "Al", "Al", "Al", "Al", "Sb", "Sb", "Sb", "Sb", "Sb", "Sb", "Al", "Al", "Al", "Al", "Al", "Al", "B", "B", "B", "B", "B", "B", "B", "B", "B", "B", "B", "B", "B", "B", "B", "B", "B", "B", "B", "B", "B", "B", "B", "B", "B", "B", "B", "B", "B", "B", "W", "W", "W", "W", "W", "W", "W", "W", "W", "W", "W", "W", "W", "W", "W", "B", "B", "B", "B", "B", "B", "B", "B", "B", "B", "B", "B", "B", "B", "B", "B", "B", "B", "B", "B", "B", "B", "B", "B", "B", "B", "B", "B", "B", "B", "W", "W", "W", "W", "W", "W", "W", "W", "W", "W", "W", "W", "W", "W", "W", "B", "B", "B", "B", "B", "B", "B", "B", "B", "B", "B", "B", "B", "B", "B", "B", "B", "B", "B", "B", "B", "B", "B", "B", "B", "B", "B", "B", "B", "B", "W", "W", "W", "W", "W", "W", "W", "W", "W", "W", "W", "W", "W", "W", "W", "B", "B", "B", "B", "B", "B", "B", "B", "B", "B", "B", "B", "B", "B", "B"], "cartesian_positions_angstrom": [[-9.84, -11.784, -16.906], [-6.938, -6.547, -16.903], [-1.104, -1.289, -16.902], [-4.024, -11.78, -16.896], [-2.567, -3.928, -16.895], [-4.021, -1.282, -16.896], [-5.471, -3.917, -16.896], [-4.018, -6.534, -16.893], [-6.931, -1.296, -16.895], [-8.396, -9.157, -16.893], [-8.39, -3.919, -16.894], [-11.303, -9.166, -16.892], [-6.934, -11.783, -16.887], [-9.85, -6.541, -16.883], [-5.477, -9.163, -16.884], [-9.845, -10.067, -15.343], [-6.928, -4.817, -15.341], [-11.296, -12.677, -15.341], [-2.564, -2.196, -15.338], [-5.476, -7.428, -15.338], [-8.396, -2.193, -15.331], [-5.46, -2.193, -15.325], [-4.024, -10.066, -15.324], [-8.391, -7.433, -15.324], [-4.022, -4.822, -15.32], [-9.846, -4.824, -15.318], [-6.94, -10.07, -15.318], [-8.395, -12.674, -15.319], [-5.472, -12.671, -15.318], [-2.574, -7.426, -15.316], [-6.926, -1.335, -13.689], [-11.318, -9.205, -13.689], [-6.95, -8.298, -13.691], [-6.926, -3.051, -13.691], [-2.556, -3.944, -13.67], [-2.555, -0.446, -13.673], [-5.492, -9.197, -13.669], [-9.861, -8.302, -13.671], [-8.391, -3.936, -13.662], [-8.394, -0.458, -13.662], [-5.463, -3.941, -13.657], [-1.11, -1.341, -13.656], [-6.936, -11.825, -13.654], [-5.458, -0.451, -13.655], [-8.4, -9.18, -13.654], [-1.105, -3.054, -13.65], [-2.567, -5.675, -13.647], [-4.026, -8.323, -13.639], [-6.951, -6.564, -13.633], [-4.026, -11.835, -13.628], [-3.998, -1.336, -13.62], [-11.318, -10.939, -13.623], [-9.836, -11.823, -13.615], [-8.4, -5.669, -13.614], [-9.849, -6.568, -13.61], [-4.0, -3.057, -13.613], [-5.478, -10.932, -13.596], [-5.465, -5.678, -13.598], [-4.002, -6.58, -13.552], [-8.368, -10.923, -13.524], [-11.306, -12.808, -12.23], [-6.934, -4.679, -12.221], [-5.542, -7.532, -12.207], [-9.909, -9.964, -12.204], [-2.486, -2.193, -12.086], [-6.595, -11.057, -11.655], [-2.178, -6.426, -11.652], [-2.238, -0.149, -10.178], [-2.218, -4.224, -10.174], [-6.462, -8.815, -10.095], [-10.825, -8.667, -10.096], [-6.623, -0.636, -9.835], [-6.615, -3.72, -9.829], [-4.313, -4.322, -8.53], [-4.322, -0.048, -8.528], [-4.309, -8.82, -8.527], [-8.677, -8.657, -8.523], [-0.147, -0.091, -8.506], [-8.875, -4.274, -8.498], [-8.72, -6.494, -6.978], [-8.786, -2.18, -6.874], [-4.367, -6.569, -7.024], [-4.348, -2.185, -6.916], [-8.738, -10.91, -7.022], [-4.352, -10.983, -6.982], [-6.555, -10.925, -5.408], [-6.555, -6.555, -5.408], [-10.925, -10.925, -5.408], [-2.185, -6.555, -5.408], [-2.185, -2.185, -5.408], [-6.555, -2.185, -5.408], [-6.555, -8.74, -3.863], [-6.555, -4.37, -3.863], [-10.925, -8.74, -3.863], [-2.185, -4.37, -3.863], [-6.555, -13.11, -3.863], [-10.925, -13.11, -3.863], [0.0, 0.0, -2.318], [-4.37, -8.74, -2.318], [-4.37, 0.0, -2.318], [-8.74, -8.74, -2.318], [-8.74, -4.37, -2.318], [-4.37, -4.37, -2.318], [-4.37, -10.925, -0.772], [-4.37, -6.555, -0.772], [-8.74, -10.925, -0.772], [-8.74, -6.555, -0.772], [-8.74, -2.185, -0.772], [-4.37, -2.185, -0.772], [-6.555, -2.185, 0.772], [-10.925, -10.925, 0.772], [-2.185, -2.185, 0.772], [-6.555, -10.925, 0.772], [-6.555, -6.555, 0.772], [-10.925, -6.555, 0.772], [-10.925, -13.11, 2.318], [-10.925, -8.74, 2.318], [-6.555, -13.11, 2.318], [-6.555, -8.74, 2.318], [-6.555, -4.37, 2.318], [-2.185, -4.37, 2.318], [-4.37, -4.37, 3.863], [-4.37, 0.0, 3.863], [-8.74, -4.37, 3.863], [0.0, 0.0, 3.863], [-4.37, -8.74, 3.863], [-8.74, -8.74, 3.863], [-4.37, -2.185, 5.408], [-8.74, -10.925, 5.408], [-8.74, -2.185, 5.408], [-4.37, -10.925, 5.408], [-4.37, -6.555, 5.408], [-8.74, -6.555, 5.408], [-2.186, -6.559, 6.969], [-2.186, -2.193, 6.945], [-6.556, -6.556, 7.006], [-6.556, -2.234, 6.951], [-10.926, -10.918, 6.943], [-6.556, -10.884, 6.954], [-6.55, -0.022, 8.425], [-6.55, -13.095, 8.436], [-2.182, -4.362, 8.511], [-10.923, -8.755, 8.514], [-6.552, -8.751, 8.584], [-6.551, -4.364, 8.586], [-4.372, -0.003, 9.958], [-13.101, -13.113, 9.958], [-8.775, -8.773, 10.128], [-4.331, -8.774, 10.129], [-8.778, -4.344, 10.127], [-4.327, -4.344, 10.128], [-4.258, -11.031, 11.595], [-8.84, -11.031, 11.594], [-4.262, -2.087, 11.595], [-8.845, -2.087, 11.595], [-8.82, -6.558, 11.63], [-4.278, -6.559, 11.629], [-6.55, -11.274, 12.923], [-6.555, -1.94, 12.937], [-6.55, -6.578, 13.011], [-2.182, -1.458, 13.416], [-10.92, -11.639, 13.421], [-10.922, -6.556, 13.458], [-6.549, -12.689, 14.848], [-6.55, -0.427, 14.882], [-2.18, -4.816, 14.97], [-10.92, -8.291, 14.988], [-12.385, -12.657, 14.998], [-9.454, -12.657, 14.998], [-10.92, -10.041, 15.001], [-6.549, -7.434, 15.01], [-3.643, -0.459, 15.009], [-2.18, -3.064, 15.01], [-0.717, -0.46, 15.01], [-6.55, -5.685, 15.018], [-6.55, -10.933, 15.014], [-6.55, -2.181, 15.016], [-3.644, -2.185, 15.029], [-8.009, -4.799, 15.035], [-9.455, -2.186, 15.031], [-3.643, -7.421, 15.037], [-9.456, -7.422, 15.038], [-9.46, -10.93, 15.035], [-12.38, -10.93, 15.032], [-8.006, -10.034, 15.036], [-3.639, -5.692, 15.039], [-9.461, -5.692, 15.04], [-5.09, -4.798, 15.037], [-8.009, -8.314, 15.041], [-8.003, -3.079, 15.038], [-5.094, -10.034, 15.037], [-5.091, -8.314, 15.044], [-5.097, -3.079, 15.041], [-8.002, -1.303, 16.673], [-5.097, -1.303, 16.673], [-8.003, -11.803, 16.673], [-5.096, -11.803, 16.673], [-6.549, -9.173, 16.676], [-6.549, -3.928, 16.677], [-5.092, -6.554, 16.686], [-8.007, -6.554, 16.686], [-9.472, -9.171, 16.687], [-9.472, -3.932, 16.687], [-3.625, -3.931, 16.687], [-3.625, -9.17, 16.687], [-10.92, -11.803, 16.69], [-2.18, -1.298, 16.695], [-10.92, -6.547, 16.706], [-6.552, -10.904, 18.242], [-8.011, -3.028, 18.247], [-5.092, -3.028, 18.247], [-9.458, -10.9, 18.248], [-12.386, -10.9, 18.248], [-6.552, -5.656, 18.25], [-2.181, -3.028, 18.252], [-6.552, -0.42, 18.249], [-5.095, -8.278, 18.256], [-8.009, -8.278, 18.256], [-10.922, -8.282, 18.262], [-0.721, -0.408, 18.256], [-3.642, -0.408, 18.256], [-3.641, -5.648, 18.266], [-9.462, -5.648, 18.266], [-3.64, -9.175, 18.905], [-6.551, -9.176, 18.901], [-5.096, -11.795, 18.898], [-9.462, -9.175, 18.905], [-8.007, -11.795, 18.898], [-2.181, -1.303, 18.909], [-10.922, -11.797, 18.904], [-5.095, -1.307, 18.899], [-3.639, -3.924, 18.905], [-8.008, -1.306, 18.899], [-6.551, -3.926, 18.901], [-5.096, -6.55, 18.907], [-9.463, -3.924, 18.905], [-8.006, -6.55, 18.907], [-10.922, -6.55, 18.92], [-12.38, -10.901, 20.476], [-6.552, -10.901, 20.473], [-0.723, -0.41, 20.476], [-9.464, -10.901, 20.476], [-3.639, -0.41, 20.476], [-2.181, -3.032, 20.48], [-6.551, -0.413, 20.476], [-5.095, -3.032, 20.475], [-3.64, -5.654, 20.483], [-8.007, -3.032, 20.475], [-6.551, -5.654, 20.478], [-5.096, -8.28, 20.478], [-9.463, -5.654, 20.483], [-8.007, -8.28, 20.478], [-10.922, -8.281, 20.483], [-3.64, -9.143, 22.096], [-6.552, -9.143, 22.096], [-5.095, -11.764, 22.094], [-9.464, -9.144, 22.096], [-8.008, -11.764, 22.095], [-2.182, -1.274, 22.094], [-10.922, -11.764, 22.095], [-5.095, -1.274, 22.095], [-3.639, -3.896, 22.096], [-8.007, -1.275, 22.094], [-6.551, -3.896, 22.095], [-5.096, -6.52, 22.098], [-9.464, -3.896, 22.096], [-8.007, -6.52, 22.097], [-10.922, -6.52, 22.098], [-5.096, -10.025, 22.096], [-8.008, -10.026, 22.096], [-6.552, -12.646, 22.094], [-10.922, -10.026, 22.096], [-9.466, -12.646, 22.096], [-3.638, -2.156, 22.095], [-12.378, -12.646, 22.095], [-6.551, -2.157, 22.095], [-5.096, -4.779, 22.098], [-9.464, -2.157, 22.094], [-8.007, -4.779, 22.098], [-6.552, -7.403, 22.097], [-2.181, -4.779, 22.098], [-9.464, -7.403, 22.097], [-3.64, -7.403, 22.097], [-12.381, -10.897, 23.713], [-6.555, -10.897, 23.714], [-0.725, -0.409, 23.709], [-9.467, -10.899, 23.716], [-3.641, -0.408, 23.713], [-2.182, -3.032, 23.712], [-6.553, -0.408, 23.716], [-5.096, -3.029, 23.712], [-3.641, -5.654, 23.714], [-8.01, -3.028, 23.712], [-6.553, -5.656, 23.716], [-5.098, -8.276, 23.718], [-9.465, -5.652, 23.714], [-8.009, -8.276, 23.714], [-10.925, -8.277, 23.712], [-3.645, -9.17, 25.29], [-6.555, -9.17, 25.293], [-5.098, -11.791, 25.277], [-9.468, -9.172, 25.281], [-8.012, -11.791, 25.292], [-2.184, -1.304, 25.278], [-10.926, -11.791, 25.295], [-5.099, -1.3, 25.291], [-3.64, -3.924, 25.287], [-8.009, -1.3, 25.29], [-6.554, -3.925, 25.281], [-5.098, -6.552, 25.293], [-9.465, -3.923, 25.288], [-8.011, -6.55, 25.29], [-10.924, -6.548, 25.278]]}, "structure_relaxed_in_r2scan": {"lattice_angstrom": [[-8.74, 0.0, 0.0], [-4.37, -13.11, 0.0], [-3.986, -1.731, 42.824]], "species": ["B", "B", "B", "B", "B", "B", "B", "B", "B", "B", "B", "B", "B", "B", "B", "W", "W", "W", "W", "W", "W", "W", "W", "W", "W", "W", "W", "W", "W", "W", "B", "B", "B", "B", "B", "B", "B", "B", "B", "B", "B", "B", "B", "B", "B", "B", "B", "B", "B", "B", "B", "B", "B", "B", "B", "B", "B", "B", "B", "B", "Al", "Al", "Al", "Al", "Al", "Al", "Al", "Sb", "Sb", "Sb", "Sb", "Sb", "Sb", "Al", "Al", "Al", "Al", "Al", "Al", "Sb", "Sb", "Sb", "Sb", "Sb", "Sb", "Al", "Al", "Al", "Al", "Al", "Al", "Sb", "Sb", "Sb", "Sb", "Sb", "Sb", "Al", "Al", "Al", "Al", "Al", "Al", "Sb", "Sb", "Sb", "Sb", "Sb", "Sb", "Al", "Al", "Al", "Al", "Al", "Al", "Sb", "Sb", "Sb", "Sb", "Sb", "Sb", "Al", "Al", "Al", "Al", "Al", "Al", "Sb", "Sb", "Sb", "Sb", "Sb", "Sb", "Al", "Al", "Al", "Al", "Al", "Al", "Sb", "Sb", "Sb", "Sb", "Sb", "Sb", "Al", "Al", "Al", "Al", "Al", "Al", "Sb", "Sb", "Sb", "Sb", "Sb", "Sb", "Al", "Al", "Al", "Al", "Al", "Al", "B", "B", "B", "B", "B", "B", "B", "B", "B", "B", "B", "B", "B", "B", "B", "B", "B", "B", "B", "B", "B", "B", "B", "B", "B", "B", "B", "B", "B", "B", "W", "W", "W", "W", "W", "W", "W", "W", "W", "W", "W", "W", "W", "W", "W", "B", "B", "B", "B", "B", "B", "B", "B", "B", "B", "B", "B", "B", "B", "B", "B", "B", "B", "B", "B", "B", "B", "B", "B", "B", "B", "B", "B", "B", "B", "W", "W", "W", "W", "W", "W", "W", "W", "W", "W", "W", "W", "W", "W", "W", "B", "B", "B", "B", "B", "B", "B", "B", "B", "B", "B", "B", "B", "B", "B", "B", "B", "B", "B", "B", "B", "B", "B", "B", "B", "B", "B", "B", "B", "B", "W", "W", "W", "W", "W", "W", "W", "W", "W", "W", "W", "W", "W", "W", "W", "B", "B", "B", "B", "B", "B", "B", "B", "B", "B", "B", "B", "B", "B", "B"], "cartesian_positions_angstrom": [[-9.84, -11.789, -16.9], [-6.93, -6.551, -16.903], [-1.102, -1.296, -16.901], [-4.02, -11.786, -16.895], [-2.562, -3.926, -16.896], [-4.018, -1.291, -16.897], [-5.471, -3.919, -16.899], [-4.016, -6.539, -16.892], [-6.93, -1.299, -16.898], [-8.392, -9.164, -16.894], [-8.386, -3.924, -16.898], [-11.3, -9.173, -16.892], [-6.932, -11.786, -16.889], [-9.846, -6.544, -16.885], [-5.475, -9.168, -16.89], [-9.838, -10.062, -15.343], [-6.928, -4.812, -15.347], [-11.299, -12.682, -15.344], [-2.563, -2.202, -15.344], [-5.468, -7.437, -15.345], [-8.392, -2.195, -15.324], [-5.464, -2.194, -15.312], [-4.02, -10.067, -15.308], [-8.391, -7.442, -15.314], [-4.019, -4.813, -15.315], [-9.844, -4.823, -15.304], [-6.943, -10.082, -15.29], [-8.39, -12.677, -15.31], [-5.469, -12.664, -15.3], [-2.568, -7.421, -15.298], [-6.932, -1.334, -13.72], [-11.306, -9.207, -13.717], [-6.939, -8.312, -13.721], [-6.93, -3.064, -13.729], [-2.56, -3.934, -13.72], [-2.56, -0.467, -13.732], [-5.481, -9.211, -13.683], [-9.849, -8.304, -13.696], [-8.388, -3.943, -13.697], [-8.392, -0.462, -13.695], [-5.469, -3.946, -13.695], [-1.111, -1.347, -13.685], [-6.932, -11.832, -13.706], [-5.465, -0.462, -13.691], [-8.4, -9.185, -13.678], [-1.108, -3.06, -13.684], [-2.564, -5.681, -13.699], [-4.025, -8.332, -13.677], [-6.944, -6.574, -13.689], [-4.023, -11.84, -13.652], [-4.002, -1.346, -13.649], [-11.314, -10.938, -13.667], [-9.836, -11.834, -13.668], [-8.396, -5.677, -13.654], [-9.843, -6.572, -13.63], [-4.004, -3.061, -13.645], [-5.472, -10.942, -13.602], [-5.464, -5.683, -13.665], [-4.004, -6.585, -13.572], [-8.367, -10.935, -13.527], [-11.311, -12.792, -12.234], [-6.938, -4.713, -12.228], [-5.548, -7.515, -12.205], [-9.901, -9.99, -12.197], [-2.492, -2.185, -12.066], [-6.65, -11.052, -11.698], [-2.183, -6.429, -11.687], [-2.259, -0.128, -10.167], [-2.24, -4.238, -10.164], [-6.448, -8.846, -10.077], [-10.802, -8.638, -10.079], [-6.618, -0.494, -9.815], [-6.614, -3.843, -9.835], [-4.353, -4.365, -8.518], [-4.352, 0.001, -8.508], [-4.289, -8.829, -8.51], [-8.654, -8.644, -8.498], [-0.128, -0.05, -8.504], [-8.851, -4.307, -8.5], [-8.733, -6.493, -6.953], [-8.786, -2.178, -6.9], [-4.361, -6.586, -7.001], [-4.35, -2.185, -6.935], [-8.732, -10.889, -6.995], [-4.364, -10.977, -6.955], [-6.555, -10.925, -5.408], [-6.555, -6.555, -5.408], [-10.925, -10.925, -5.408], [-2.185, -6.555, -5.408], [-2.185, -2.185, -5.408], [-6.555, -2.185, -5.408], [-6.555, -8.74, -3.863], [-6.555, -4.37, -3.863], [-10.925, -8.74, -3.863], [-2.185, -4.37, -3.863], [-6.555, -13.11, -3.863], [-10.925, -13.11, -3.863], [0.0, 0.0, -2.318], [-4.37, -8.74, -2.318], [-4.37, 0.0, -2.318], [-8.74, -8.74, -2.318], [-8.74, -4.37, -2.318], [-4.37, -4.37, -2.318], [-4.37, -10.925, -0.772], [-4.37, -6.555, -0.772], [-8.74, -10.925, -0.772], [-8.74, -6.555, -0.772], [-8.74, -2.185, -0.772], [-4.37, -2.185, -0.772], [-6.555, -2.185, 0.772], [-10.925, -10.925, 0.772], [-2.185, -2.185, 0.772], [-6.555, -10.925, 0.772], [-6.555, -6.555, 0.772], [-10.925, -6.555, 0.772], [-10.925, -13.11, 2.318], [-10.925, -8.74, 2.318], [-6.555, -13.11, 2.318], [-6.555, -8.74, 2.318], [-6.555, -4.37, 2.318], [-2.185, -4.37, 2.318], [-4.37, -4.37, 3.863], [-4.37, 0.0, 3.863], [-8.74, -4.37, 3.863], [0.0, 0.0, 3.863], [-4.37, -8.74, 3.863], [-8.74, -8.74, 3.863], [-4.37, -2.185, 5.408], [-8.74, -10.925, 5.408], [-8.74, -2.185, 5.408], [-4.37, -10.925, 5.408], [-4.37, -6.555, 5.408], [-8.74, -6.555, 5.408], [-2.185, -6.554, 6.973], [-2.185, -2.197, 6.944], [-6.555, -6.556, 6.997], [-6.555, -2.212, 6.949], [-10.925, -10.919, 6.942], [-6.555, -10.902, 6.948], [-6.554, -0.01, 8.432], [-6.552, -13.105, 8.432], [-2.183, -4.359, 8.523], [-10.923, -8.754, 8.512], [-6.553, -8.758, 8.558], [-6.553, -4.356, 8.562], [-4.368, -0.005, 9.948], [-13.108, -13.114, 9.951], [-8.762, -8.768, 10.098], [-4.344, -8.766, 10.097], [-8.758, -4.351, 10.109], [-4.348, -4.349, 10.108], [-4.263, -11.025, 11.6], [-8.843, -11.03, 11.598], [-4.264, -2.084, 11.607], [-8.836, -2.085, 11.609], [-8.825, -6.565, 11.635], [-4.275, -6.563, 11.634], [-6.554, -11.152, 12.968], [-6.549, -1.961, 12.983], [-6.549, -6.594, 13.041], [-2.18, -1.545, 13.403], [-10.924, -11.538, 13.402], [-10.92, -6.553, 13.458], [-6.548, -12.687, 14.882], [-6.547, -0.426, 14.902], [-2.177, -4.818, 15.012], [-10.918, -8.288, 15.016], [-12.374, -12.654, 15.031], [-9.461, -12.654, 15.034], [-10.918, -10.032, 15.043], [-6.547, -7.445, 15.043], [-3.633, -0.46, 15.04], [-2.177, -3.07, 15.047], [-0.724, -0.46, 15.039], [-6.547, -5.676, 15.04], [-6.548, -10.919, 15.05], [-6.548, -2.194, 15.061], [-3.637, -2.195, 15.069], [-8.004, -4.797, 15.051], [-9.458, -2.194, 15.069], [-3.636, -7.424, 15.072], [-9.46, -7.424, 15.074], [-9.464, -10.917, 15.072], [-12.372, -10.919, 15.074], [-8.003, -10.028, 15.044], [-3.631, -5.688, 15.074], [-9.465, -5.687, 15.073], [-5.091, -4.796, 15.048], [-8.004, -8.315, 15.051], [-8.0, -3.082, 15.05], [-5.092, -10.029, 15.048], [-5.091, -8.315, 15.051], [-5.094, -3.082, 15.048], [-8.003, -1.298, 16.65], [-5.092, -1.3, 16.648], [-7.997, -11.805, 16.649], [-5.099, -11.808, 16.648], [-6.548, -9.163, 16.668], [-6.548, -3.923, 16.668], [-5.092, -6.553, 16.668], [-8.002, -6.551, 16.668], [-9.469, -9.165, 16.67], [-9.467, -3.93, 16.669], [-3.628, -3.928, 16.67], [-3.627, -9.161, 16.673], [-10.919, -11.789, 16.689], [-2.178, -1.292, 16.692], [-10.918, -6.543, 16.712], [-6.548, -10.904, 18.233], [-8.007, -3.028, 18.24], [-5.088, -3.028, 18.239], [-9.457, -10.898, 18.242], [-12.378, -10.899, 18.242], [-6.548, -5.656, 18.245], [-2.178, -3.028, 18.247], [-6.548, -0.414, 18.239], [-5.089, -8.274, 18.249], [-8.005, -8.275, 18.248], [-10.918, -8.282, 18.25], [-0.719, -0.409, 18.246], [-3.636, -0.408, 18.246], [-3.635, -5.649, 18.256], [-9.46, -5.65, 18.257], [-3.635, -9.174, 18.873], [-6.547, -9.173, 18.869], [-5.09, -11.793, 18.86], [-9.458, -9.174, 18.872], [-8.004, -11.794, 18.86], [-2.178, -1.301, 18.876], [-10.918, -11.792, 18.872], [-5.091, -1.304, 18.862], [-3.635, -3.925, 18.871], [-8.004, -1.303, 18.861], [-6.547, -3.922, 18.87], [-5.091, -6.548, 18.871], [-9.46, -3.925, 18.871], [-8.002, -6.548, 18.87], [-10.918, -6.548, 18.888], [-12.377, -10.902, 20.459], [-6.548, -10.901, 20.462], [-0.717, -0.406, 20.463], [-9.461, -10.898, 20.46], [-3.64, -0.406, 20.459], [-2.178, -3.033, 20.474], [-6.547, -0.414, 20.467], [-5.092, -3.028, 20.46], [-3.636, -5.65, 20.47], [-8.005, -3.029, 20.458], [-6.546, -5.652, 20.473], [-5.092, -8.276, 20.469], [-9.461, -5.651, 20.474], [-8.006, -8.277, 20.464], [-10.919, -8.28, 20.474], [-3.637, -9.145, 22.091], [-6.548, -9.143, 22.084], [-5.092, -11.763, 22.085], [-9.461, -9.145, 22.091], [-8.006, -11.765, 22.084], [-2.178, -1.274, 22.083], [-10.918, -11.766, 22.086], [-5.092, -1.272, 22.091], [-3.636, -3.895, 22.087], [-8.004, -1.273, 22.088], [-6.547, -3.895, 22.086], [-5.092, -6.522, 22.09], [-9.46, -3.894, 22.085], [-8.003, -6.52, 22.086], [-10.918, -6.52, 22.091], [-5.094, -10.023, 22.086], [-8.005, -10.022, 22.087], [-6.549, -12.642, 22.086], [-10.919, -10.024, 22.084], [-9.462, -12.641, 22.084], [-3.635, -2.151, 22.085], [-12.375, -12.642, 22.082], [-6.548, -2.151, 22.082], [-5.093, -4.774, 22.089], [-9.461, -2.15, 22.085], [-8.004, -4.772, 22.085], [-6.549, -7.402, 22.081], [-2.178, -4.773, 22.086], [-9.462, -7.399, 22.088], [-3.636, -7.401, 22.087], [-12.374, -10.899, 23.706], [-6.55, -10.896, 23.709], [-0.719, -0.404, 23.7], [-9.46, -10.904, 23.711], [-3.637, -0.406, 23.708], [-2.177, -3.035, 23.707], [-6.548, -0.404, 23.726], [-5.091, -3.027, 23.704], [-3.635, -5.645, 23.7], [-8.005, -3.028, 23.706], [-6.549, -5.655, 23.709], [-5.095, -8.276, 23.721], [-9.458, -5.644, 23.707], [-8.0, -8.269, 23.707], [-10.922, -8.276, 23.705], [-3.634, -9.17, 25.304], [-6.546, -9.171, 25.314], [-5.092, -11.788, 25.303], [-9.46, -9.174, 25.3], [-8.003, -11.79, 25.31], [-2.176, -1.305, 25.294], [-10.918, -11.793, 25.316], [-5.092, -1.298, 25.313], [-3.633, -3.924, 25.3], [-8.0, -1.302, 25.306], [-6.546, -3.924, 25.294], [-5.089, -6.553, 25.31], [-9.458, -3.923, 25.305], [-8.003, -6.549, 25.305], [-10.915, -6.549, 25.295]]}}, {"contact_face": "(0001)", "contact_strains_percent": [2.6, -1.2], "area_angstrom2": 95.5, "formula": "Al45B168Sb40W72", "electron_barrier_eV": 0.89, "hole_barrier_eV": 0.68, "interface_energy_J_per_m2": 1.33, "k_mesh": [4, 2, 1], "largest_force_eV_per_angstrom": 0.117, "relaxation_settled": true, "thickest_mixed_layer_angstrom": 0.0, "contact_atoms": 240, "contact_atoms_over_3.6_angstrom_from_the_semiconductors": 188, "structure_from_the_learned_potential": {"lattice_angstrom": [[4.37, 4.37, 0.0], [-13.11, 8.74, 0.0], [6.712, -2.335, 49.512]], "species": ["B", "B", "B", "B", "B", "B", "B", "B", "B", "B", "B", "B", "W", "W", "W", "W", "W", "W", "W", "W", "W", "W", "W", "W", "B", "B", "B", "B", "B", "B", "B", "B", "B", "B", "B", "B", "B", "B", "B", "B", "B", "B", "B", "B", "B", "B", "B", "B", "Al", "Al", "Al", "Al", "Al", "Sb", "Sb", "Sb", "Sb", "Sb", "Al", "Al", "Al", "Al", "Al", "Sb", "Sb", "Sb", "Sb", "Sb", "Al", "Al", "Al", "Al", "Al", "Sb", "Sb", "Sb", "Sb", "Sb", "Al", "Al", "Al", "Al", "Al", "Sb", "Sb", "Sb", "Sb", "Sb", "Al", "Al", "Al", "Al", "Al", "Sb", "Sb", "Sb", "Sb", "Sb", "Al", "Al", "Al", "Al", "Al", "Sb", "Sb", "Sb", "Sb", "Sb", "Al", "Al", "Al", "Al", "Al", "Sb", "Sb", "Sb", "Sb", "Sb", "Al", "Al", "Al", "Al", "Al", "Sb", "Sb", "Sb", "Sb", "Sb", "Al", "Al", "Al", "Al", "Al", "B", "B", "B", "B", "B", "B", "B", "B", "B", "B", "B", "B", "B", "B", "B", "B", "B", "B", "B", "B", "B", "B", "B", "B", "W", "W", "W", "W", "W", "W", "W", "W", "W", "W", "W", "W", "B", "B", "B", "B", "B", "B", "B", "B", "B", "B", "B", "B", "B", "B", "B", "B", "B", "B", "B", "B", "B", "B", "B", "B", "W", "W", "W", "W", "W", "W", "W", "W", "W", "W", "W", "W", "B", "B", "B", "B", "B", "B", "B", "B", "B", "B", "B", "B", "B", "B", "B", "B", "B", "B", "B", "B", "B", "B", "B", "B", "W", "W", "W", "W", "W", "W", "W", "W", "W", "W", "W", "W", "B", "B", "B", "B", "B", "B", "B", "B", "B", "B", "B", "B", "B", "B", "B", "B", "B", "B", "B", "B", "B", "B", "B", "B", "W", "W", "W", "W", "W", "W", "W", "W", "W", "W", "W", "W", "B", "B", "B", "B", "B", "B", "B", "B", "B", "B", "B", "B", "B", "B", "B", "B", "B", "B", "B", "B", "B", "B", "B", "B", "W", "W", "W", "W", "W", "W", "W", "W", "W", "W", "W", "W", "B", "B", "B", "B", "B", "B", "B", "B", "B", "B", "B", "B"], "cartesian_positions_angstrom": [[-5.636, 10.04, -16.702], [-4.175, 4.216, -16.698], [-0.532, 0.57, -16.699], [-1.258, 3.49, -16.698], [-7.089, 4.945, -16.691], [-10.731, 8.592, -16.692], [0.92, 5.662, -16.691], [-7.823, 7.859, -16.689], [-8.554, 10.765, -16.688], [-1.993, 6.4, -16.687], [-4.909, 7.129, -16.685], [1.652, 2.756, -16.678], [-1.758, 1.802, -15.157], [-6.866, 11.275, -15.155], [-8.333, 6.178, -15.133], [-5.4, 5.45, -15.129], [-0.296, 6.903, -15.128], [-2.491, 4.714, -15.129], [0.422, 3.972, -15.126], [-9.054, 9.092, -15.125], [-3.23, 7.622, -15.124], [-6.142, 8.358, -15.127], [-11.97, 9.815, -15.121], [-9.767, 11.994, -15.117], [-1.513, 8.128, -13.538], [-7.116, 4.962, -13.529], [-6.632, 6.65, -13.531], [-4.429, 8.848, -13.531], [-4.198, 4.242, -13.52], [-0.779, 5.204, -13.523], [2.13, 4.476, -13.518], [-1.99, 6.429, -13.511], [-7.339, 9.562, -13.509], [-2.987, 3.025, -13.511], [-5.646, 10.065, -13.507], [-10.762, 8.602, -13.5], [-1.291, 3.512, -13.503], [-7.846, 7.87, -13.495], [0.916, 5.703, -13.486], [-9.54, 7.383, -13.474], [1.615, 2.775, -13.47], [-0.567, 0.597, -13.472], [-8.066, 12.486, -13.474], [-10.245, 10.305, -13.462], [-3.697, 5.929, -13.444], [-4.934, 7.154, -13.439], [-8.543, 10.8, -13.418], [-0.083, 2.28, -13.401], [-6.797, 11.187, -11.94], [-1.852, 1.902, -11.936], [-6.351, 6.732, -11.466], [-2.491, 6.401, -11.455], [-10.92, 10.914, -11.444], [-2.2, 8.749, -10.104], [-2.185, 4.158, -10.088], [-6.56, 8.963, -10.07], [2.244, 4.396, -9.998], [-10.983, 8.7, -9.996], [-4.358, 4.314, -8.544], [-0.029, 4.39, -8.55], [-8.725, 8.734, -8.539], [-4.389, 8.795, -8.524], [4.369, 4.37, -8.416], [0.008, 2.225, -6.947], [-8.732, 6.578, -6.946], [-8.746, 10.893, -6.939], [-0.008, 6.54, -6.95], [-4.369, 6.55, -7.008], [-6.555, 10.925, -5.408], [-2.185, 6.555, -5.408], [-6.555, 6.555, -5.408], [2.185, 2.185, -5.408], [-2.185, 2.185, -5.408], [-10.925, 8.74, -3.863], [-6.555, 4.37, -3.863], [-6.555, 8.74, -3.863], [2.185, 4.37, -3.863], [-2.185, 4.37, -3.863], [-4.37, 8.74, -2.318], [0.0, 4.37, -2.318], [-4.37, 4.37, -2.318], [-8.74, 8.74, -2.318], [-8.74, 13.11, -2.318], [-8.74, 6.555, -0.772], [0.0, 6.555, -0.772], [-4.37, 6.555, -0.772], [-8.74, 10.925, -0.772], [0.0, 2.185, -0.772], [-2.185, 6.555, 0.772], [2.185, 2.185, 0.772], [-2.185, 2.185, 0.772], [-6.555, 6.555, 0.772], [-6.555, 10.925, 0.772], [-6.555, 4.37, 2.318], [2.185, 4.37, 2.318], [-2.185, 4.37, 2.318], [-6.555, 8.74, 2.318], [-10.925, 8.74, 2.318], [0.0, 4.37, 3.863], [-8.74, 8.74, 3.863], [-8.74, 13.11, 3.863], [-4.37, 4.37, 3.863], [-4.37, 8.74, 3.863], [0.0, 6.555, 5.408], [-8.74, 10.925, 5.408], [0.0, 2.185, 5.408], [-4.37, 6.555, 5.408], [-8.74, 6.555, 5.408], [2.184, 2.19, 6.956], [-6.554, 6.551, 6.96], [-6.556, 10.923, 6.941], [-2.184, 2.222, 6.971], [-2.188, 6.519, 6.972], [-10.956, 8.731, 8.483], [2.211, 4.389, 8.488], [-6.514, 8.751, 8.492], [-2.198, 8.719, 8.492], [-2.185, 4.369, 8.595], [-8.74, 8.741, 9.962], [0.073, 4.354, 10.083], [-4.439, 4.384, 10.1], [-0.006, 0.015, 10.087], [-4.349, 8.717, 10.095], [-8.772, 10.866, 11.544], [-8.707, 6.615, 11.545], [0.228, 2.177, 11.62], [-4.581, 6.56, 11.64], [0.015, 6.545, 11.66], [-6.557, 10.92, 12.993], [-2.338, 6.253, 13.007], [-2.004, 2.41, 13.019], [-6.833, 6.884, 13.489], [-10.654, 10.677, 13.491], [-6.45, 8.654, 14.95], [-11.036, 8.932, 14.972], [-1.573, 3.801, 14.991], [-2.8, 5.039, 14.996], [-7.165, 11.602, 15.01], [-8.132, 8.17, 15.021], [-5.953, 10.352, 15.02], [3.025, 3.568, 15.023], [-9.351, 9.41, 15.023], [-7.395, 5.28, 15.037], [-0.855, 0.889, 15.05], [-8.865, 11.086, 15.051], [-5.216, 7.445, 15.052], [1.338, 3.091, 15.055], [0.835, 1.396, 15.06], [-5.704, 5.749, 15.061], [-2.298, 6.745, 15.063], [-8.622, 6.496, 15.067], [-3.525, 7.956, 15.071], [-4.487, 4.538, 15.073], [0.12, 4.307, 15.08], [-2.077, 2.102, 15.082], [0.605, 5.99, 15.082], [-0.6, 7.224, 15.092], [-9.841, 7.714, 16.67], [-7.651, 9.881, 16.674], [-1.103, 5.511, 16.676], [-8.37, 12.797, 16.678], [-0.366, 2.598, 16.679], [-4.752, 9.163, 16.678], [-1.822, 8.446, 16.681], [-4.012, 6.25, 16.681], [-3.273, 3.341, 16.682], [1.824, 4.778, 16.685], [-10.56, 10.617, 16.706], [-6.924, 6.983, 16.708], [-5.97, 10.391, 18.226], [-1.596, 3.83, 18.234], [-2.325, 6.746, 18.235], [-11.07, 8.926, 18.237], [-7.433, 5.29, 18.239], [-0.866, 0.916, 18.238], [0.59, 6.02, 18.24], [-8.873, 11.119, 18.241], [-5.236, 7.482, 18.245], [-8.156, 8.207, 18.247], [-4.51, 4.565, 18.247], [1.315, 3.104, 18.251], [-4.013, 6.251, 18.893], [-1.099, 5.52, 18.889], [-1.831, 8.435, 18.893], [-3.287, 3.336, 18.892], [-0.373, 2.604, 18.893], [-10.568, 10.618, 18.905], [-7.654, 9.892, 18.888], [1.813, 4.792, 18.894], [-8.382, 12.803, 18.888], [-9.844, 7.705, 18.886], [-6.931, 6.979, 18.906], [-4.745, 9.165, 18.888], [-5.238, 7.477, 20.468], [-2.325, 6.747, 20.463], [-7.426, 5.29, 20.467], [-4.511, 4.563, 20.466], [-1.597, 3.833, 20.465], [1.316, 3.105, 20.47], [-8.878, 11.118, 20.467], [0.588, 6.019, 20.465], [-0.868, 0.919, 20.465], [-11.066, 8.93, 20.467], [-8.154, 8.205, 20.468], [-5.968, 10.389, 20.462], [-4.029, 6.267, 22.048], [-1.116, 5.539, 22.046], [-1.844, 8.452, 22.048], [-3.301, 3.354, 22.047], [-0.388, 2.626, 22.048], [-10.584, 10.637, 22.049], [-7.671, 9.91, 22.048], [1.798, 4.811, 22.048], [-8.399, 12.822, 22.049], [-9.856, 7.724, 22.048], [-6.943, 6.996, 22.049], [-4.758, 9.181, 22.048], [-5.725, 5.778, 22.047], [-2.811, 5.049, 22.046], [-3.539, 7.963, 22.047], [-0.626, 7.235, 22.046], [-2.082, 2.136, 22.046], [0.831, 1.407, 22.048], [-9.367, 9.42, 22.048], [0.102, 4.322, 22.048], [3.016, 3.593, 22.048], [-7.181, 11.604, 22.047], [-8.638, 6.506, 22.047], [-6.453, 8.692, 22.047], [-5.24, 7.477, 23.635], [-2.327, 6.749, 23.634], [-7.426, 5.292, 23.635], [-4.512, 4.564, 23.635], [-1.599, 3.835, 23.635], [1.315, 3.107, 23.636], [-8.882, 11.119, 23.636], [0.587, 6.02, 23.635], [-0.87, 0.922, 23.635], [-11.067, 8.934, 23.636], [-8.154, 8.206, 23.636], [-5.969, 10.391, 23.635], [-4.018, 6.252, 25.205], [-1.104, 5.523, 25.205], [-1.832, 8.437, 25.205], [-3.289, 3.338, 25.205], [-0.376, 2.61, 25.205], [-10.573, 10.622, 25.206], [-7.659, 9.893, 25.205], [1.809, 4.795, 25.205], [-8.388, 12.807, 25.206], [-9.844, 7.708, 25.206], [-6.931, 6.98, 25.205], [-4.746, 9.165, 25.205], [-5.241, 7.474, 25.857], [-2.327, 6.746, 25.856], [-7.426, 5.289, 25.857], [-4.512, 4.561, 25.857], [-1.599, 3.833, 25.857], [1.315, 3.104, 25.857], [-8.882, 11.116, 25.857], [0.586, 6.018, 25.857], [-0.87, 0.919, 25.857], [-11.067, 8.931, 25.857], [-8.154, 8.203, 25.857], [-5.969, 10.388, 25.857], [-4.017, 6.251, 27.427], [-1.104, 5.522, 27.428], [-1.833, 8.436, 27.427], [-3.289, 3.337, 27.427], [-0.376, 2.609, 27.428], [-10.573, 10.621, 27.428], [-7.659, 9.893, 27.428], [1.809, 4.794, 27.428], [-8.388, 12.806, 27.428], [-9.844, 7.707, 27.428], [-6.931, 6.979, 27.427], [-4.746, 9.164, 27.428], [-5.716, 5.765, 29.015], [-2.803, 5.038, 29.014], [-3.531, 7.951, 29.015], [-0.618, 7.223, 29.015], [-2.074, 2.124, 29.015], [0.839, 1.396, 29.016], [-9.357, 9.408, 29.016], [0.111, 4.31, 29.017], [3.024, 3.581, 29.016], [-7.173, 11.593, 29.015], [-8.629, 6.494, 29.016], [-6.444, 8.679, 29.016], [-5.226, 7.462, 29.015], [-2.313, 6.734, 29.014], [-7.411, 5.277, 29.015], [-4.498, 4.549, 29.014], [-1.584, 3.82, 29.014], [1.329, 3.092, 29.016], [-8.868, 11.104, 29.015], [0.6, 6.005, 29.014], [-0.856, 0.907, 29.016], [-11.053, 8.919, 29.015], [-8.139, 8.19, 29.014], [-5.954, 10.375, 29.015], [-4.018, 6.254, 30.596], [-1.107, 5.525, 30.598], [-1.836, 8.436, 30.596], [-3.291, 3.338, 30.593], [-0.377, 2.611, 30.598], [-10.573, 10.622, 30.597], [-7.659, 9.895, 30.595], [1.807, 4.796, 30.599], [-8.389, 12.808, 30.6], [-9.846, 7.706, 30.596], [-6.931, 6.978, 30.595], [-4.746, 9.165, 30.601], [-5.243, 7.478, 32.175], [-2.333, 6.749, 32.175], [-7.431, 5.288, 32.176], [-4.518, 4.563, 32.158], [-1.603, 3.835, 32.169], [1.311, 3.105, 32.17], [-8.884, 11.119, 32.169], [0.579, 6.018, 32.169], [-0.875, 0.922, 32.173], [-11.071, 8.931, 32.17], [-8.156, 8.201, 32.156], [-5.971, 10.387, 32.174]]}, "structure_relaxed_in_r2scan": {"lattice_angstrom": [[4.37, 4.37, 0.0], [-13.11, 8.74, 0.0], [6.715, -2.334, 49.511]], "species": ["B", "B", "B", "B", "B", "B", "B", "B", "B", "B", "B", "B", "W", "W", "W", "W", "W", "W", "W", "W", "W", "W", "W", "W", "B", "B", "B", "B", "B", "B", "B", "B", "B", "B", "B", "B", "B", "B", "B", "B", "B", "B", "B", "B", "B", "B", "B", "B", "Al", "Al", "Al", "Al", "Al", "Sb", "Sb", "Sb", "Sb", "Sb", "Al", "Al", "Al", "Al", "Al", "Sb", "Sb", "Sb", "Sb", "Sb", "Al", "Al", "Al", "Al", "Al", "Sb", "Sb", "Sb", "Sb", "Sb", "Al", "Al", "Al", "Al", "Al", "Sb", "Sb", "Sb", "Sb", "Sb", "Al", "Al", "Al", "Al", "Al", "Sb", "Sb", "Sb", "Sb", "Sb", "Al", "Al", "Al", "Al", "Al", "Sb", "Sb", "Sb", "Sb", "Sb", "Al", "Al", "Al", "Al", "Al", "Sb", "Sb", "Sb", "Sb", "Sb", "Al", "Al", "Al", "Al", "Al", "Sb", "Sb", "Sb", "Sb", "Sb", "Al", "Al", "Al", "Al", "Al", "B", "B", "B", "B", "B", "B", "B", "B", "B", "B", "B", "B", "B", "B", "B", "B", "B", "B", "B", "B", "B", "B", "B", "B", "W", "W", "W", "W", "W", "W", "W", "W", "W", "W", "W", "W", "B", "B", "B", "B", "B", "B", "B", "B", "B", "B", "B", "B", "B", "B", "B", "B", "B", "B", "B", "B", "B", "B", "B", "B", "W", "W", "W", "W", "W", "W", "W", "W", "W", "W", "W", "W", "B", "B", "B", "B", "B", "B", "B", "B", "B", "B", "B", "B", "B", "B", "B", "B", "B", "B", "B", "B", "B", "B", "B", "B", "W", "W", "W", "W", "W", "W", "W", "W", "W", "W", "W", "W", "B", "B", "B", "B", "B", "B", "B", "B", "B", "B", "B", "B", "B", "B", "B", "B", "B", "B", "B", "B", "B", "B", "B", "B", "W", "W", "W", "W", "W", "W", "W", "W", "W", "W", "W", "W", "B", "B", "B", "B", "B", "B", "B", "B", "B", "B", "B", "B", "B", "B", "B", "B", "B", "B", "B", "B", "B", "B", "B", "B", "W", "W", "W", "W", "W", "W", "W", "W", "W", "W", "W", "W", "B", "B", "B", "B", "B", "B", "B", "B", "B", "B", "B", "B"], "cartesian_positions_angstrom": [[-5.645, 10.048, -16.681], [-4.177, 4.219, -16.675], [-0.535, 0.576, -16.674], [-1.264, 3.49, -16.67], [-7.096, 4.948, -16.67], [-10.735, 8.592, -16.67], [0.919, 5.669, -16.67], [-7.828, 7.86, -16.667], [-8.556, 10.77, -16.662], [-1.998, 6.405, -16.667], [-4.913, 7.132, -16.664], [1.644, 2.757, -16.654], [-1.759, 1.805, -15.158], [-6.86, 11.273, -15.157], [-8.342, 6.174, -15.127], [-5.406, 5.442, -15.124], [-0.294, 6.913, -15.122], [-2.498, 4.709, -15.106], [0.42, 3.975, -15.104], [-9.048, 9.078, -15.105], [-3.224, 7.625, -15.116], [-6.135, 8.354, -15.103], [-11.977, 9.811, -15.102], [-9.763, 12.001, -15.094], [-1.514, 8.12, -13.541], [-7.123, 4.957, -13.539], [-6.637, 6.64, -13.575], [-4.428, 8.835, -13.539], [-4.212, 4.242, -13.526], [-0.79, 5.206, -13.534], [2.119, 4.486, -13.555], [-2.0, 6.426, -13.541], [-7.346, 9.563, -13.544], [-2.998, 3.02, -13.532], [-5.646, 10.061, -13.52], [-10.758, 8.587, -13.534], [-1.294, 3.503, -13.522], [-7.846, 7.858, -13.502], [0.9, 5.702, -13.493], [-9.533, 7.375, -13.484], [1.615, 2.774, -13.497], [-0.571, 0.606, -13.496], [-8.069, 12.478, -13.506], [-10.253, 10.292, -13.512], [-3.71, 5.923, -13.483], [-4.935, 7.139, -13.447], [-8.553, 10.792, -13.426], [-0.085, 2.282, -13.434], [-6.784, 11.13, -11.9], [-1.893, 1.943, -11.906], [-6.395, 6.712, -11.504], [-2.327, 6.433, -11.477], [-10.894, 10.924, -11.487], [-2.191, 8.762, -10.072], [-2.179, 4.171, -10.09], [-6.561, 8.942, -10.08], [2.26, 4.394, -10.006], [-10.978, 8.71, -10.015], [-4.346, 4.337, -8.508], [-0.018, 4.388, -8.524], [-8.722, 8.728, -8.518], [-4.394, 8.781, -8.501], [4.382, 4.372, -8.403], [0.007, 2.222, -6.943], [-8.738, 6.57, -6.945], [-8.744, 10.894, -6.941], [-0.002, 6.545, -6.95], [-4.371, 6.557, -6.985], [-6.555, 10.925, -5.408], [-2.185, 6.555, -5.408], [-6.555, 6.555, -5.408], [2.185, 2.185, -5.408], [-2.185, 2.185, -5.408], [-10.925, 8.74, -3.863], [-6.555, 4.37, -3.863], [-6.555, 8.74, -3.863], [2.185, 4.37, -3.863], [-2.185, 4.37, -3.863], [-4.37, 8.74, -2.318], [0.0, 4.37, -2.318], [-4.37, 4.37, -2.318], [-8.74, 8.74, -2.318], [-8.74, 13.11, -2.318], [-8.74, 6.555, -0.772], [0.0, 6.555, -0.772], [-4.37, 6.555, -0.772], [-8.74, 10.925, -0.772], [0.0, 2.185, -0.772], [-2.185, 6.555, 0.772], [2.185, 2.185, 0.772], [-2.185, 2.185, 0.772], [-6.555, 6.555, 0.772], [-6.555, 10.925, 0.772], [-6.555, 4.37, 2.318], [2.185, 4.37, 2.318], [-2.185, 4.37, 2.318], [-6.555, 8.74, 2.318], [-10.925, 8.74, 2.318], [0.0, 4.37, 3.863], [-8.74, 8.74, 3.863], [-8.74, 13.11, 3.863], [-4.37, 4.37, 3.863], [-4.37, 8.74, 3.863], [0.0, 6.555, 5.408], [-8.74, 10.925, 5.408], [0.0, 2.185, 5.408], [-4.37, 6.555, 5.408], [-8.74, 6.555, 5.408], [2.183, 2.192, 6.946], [-6.552, 6.551, 6.95], [-6.554, 10.927, 6.938], [-2.182, 2.203, 6.961], [-2.187, 6.539, 6.963], [-10.953, 8.738, 8.477], [2.206, 4.379, 8.488], [-6.519, 8.749, 8.479], [-2.195, 8.733, 8.493], [-2.181, 4.37, 8.549], [-8.736, 8.751, 9.944], [0.052, 4.347, 10.053], [-4.409, 4.395, 10.059], [-0.006, 0.017, 10.06], [-4.354, 8.725, 10.064], [-8.764, 10.87, 11.562], [-8.709, 6.629, 11.551], [0.208, 2.177, 11.629], [-4.565, 6.566, 11.637], [0.026, 6.551, 11.623], [-6.548, 10.946, 13.034], [-2.306, 6.419, 13.028], [-2.021, 2.342, 13.054], [-6.788, 6.847, 13.456], [-10.709, 10.696, 13.449], [-6.443, 8.656, 14.984], [-11.044, 8.928, 14.977], [-1.588, 3.805, 15.0], [-2.802, 5.031, 15.032], [-7.174, 11.598, 15.06], [-8.12, 8.169, 15.045], [-5.953, 10.356, 15.047], [3.019, 3.578, 15.032], [-9.358, 9.412, 15.058], [-7.394, 5.27, 15.043], [-0.87, 0.893, 15.054], [-8.879, 11.092, 15.084], [-5.224, 7.446, 15.072], [1.335, 3.093, 15.069], [0.837, 1.394, 15.094], [-5.704, 5.743, 15.08], [-2.299, 6.74, 15.091], [-8.609, 6.49, 15.105], [-3.517, 7.951, 15.083], [-4.484, 4.528, 15.076], [0.11, 4.313, 15.09], [-2.085, 2.104, 15.124], [0.601, 5.987, 15.089], [-0.604, 7.226, 15.092], [-9.835, 7.718, 16.644], [-7.654, 9.874, 16.652], [-1.101, 5.516, 16.666], [-8.39, 12.802, 16.655], [-0.373, 2.605, 16.653], [-4.752, 9.16, 16.653], [-1.813, 8.446, 16.672], [-4.017, 6.241, 16.655], [-3.284, 3.334, 16.673], [1.82, 4.767, 16.676], [-10.564, 10.619, 16.706], [-6.92, 6.982, 16.708], [-5.968, 10.385, 18.204], [-1.594, 3.826, 18.215], [-2.32, 6.743, 18.218], [-11.067, 8.923, 18.212], [-7.427, 5.29, 18.22], [-0.866, 0.912, 18.217], [0.592, 6.013, 18.22], [-8.873, 11.114, 18.219], [-5.235, 7.476, 18.22], [-8.151, 8.204, 18.223], [-4.507, 4.563, 18.225], [1.322, 3.094, 18.231], [-4.01, 6.254, 18.86], [-1.099, 5.52, 18.857], [-1.831, 8.437, 18.864], [-3.284, 3.337, 18.862], [-0.371, 2.606, 18.859], [-10.567, 10.617, 18.873], [-7.654, 9.894, 18.855], [1.812, 4.791, 18.867], [-8.38, 12.803, 18.854], [-9.842, 7.706, 18.852], [-6.929, 6.982, 18.874], [-4.741, 9.165, 18.854], [-5.238, 7.482, 20.453], [-2.329, 6.753, 20.449], [-7.43, 5.295, 20.454], [-4.511, 4.567, 20.449], [-1.599, 3.838, 20.453], [1.312, 3.108, 20.455], [-8.88, 11.121, 20.452], [0.585, 6.023, 20.452], [-0.87, 0.924, 20.447], [-11.071, 8.934, 20.453], [-8.156, 8.207, 20.449], [-5.97, 10.396, 20.442], [-4.03, 6.268, 22.038], [-1.116, 5.54, 22.037], [-1.844, 8.454, 22.039], [-3.301, 3.355, 22.038], [-0.388, 2.626, 22.038], [-10.584, 10.637, 22.041], [-7.672, 9.91, 22.039], [1.796, 4.811, 22.039], [-8.401, 12.823, 22.041], [-9.857, 7.725, 22.04], [-6.943, 6.997, 22.043], [-4.759, 9.183, 22.038], [-5.728, 5.781, 22.04], [-2.813, 5.052, 22.042], [-3.542, 7.965, 22.042], [-0.627, 7.237, 22.041], [-2.085, 2.137, 22.04], [0.829, 1.408, 22.046], [-9.368, 9.422, 22.04], [0.101, 4.323, 22.042], [3.014, 3.593, 22.042], [-7.184, 11.606, 22.041], [-8.641, 6.509, 22.042], [-6.456, 8.693, 22.04], [-5.241, 7.478, 23.638], [-2.329, 6.751, 23.636], [-7.427, 5.292, 23.639], [-4.513, 4.565, 23.637], [-1.599, 3.836, 23.638], [1.313, 3.108, 23.639], [-8.884, 11.12, 23.64], [0.586, 6.021, 23.639], [-0.873, 0.922, 23.638], [-11.069, 8.933, 23.641], [-8.156, 8.208, 23.638], [-5.972, 10.392, 23.636], [-4.016, 6.254, 25.212], [-1.103, 5.525, 25.213], [-1.831, 8.439, 25.212], [-3.288, 3.341, 25.212], [-0.374, 2.612, 25.212], [-10.571, 10.624, 25.212], [-7.658, 9.896, 25.213], [1.81, 4.797, 25.213], [-8.387, 12.81, 25.214], [-9.843, 7.711, 25.213], [-6.93, 6.983, 25.212], [-4.745, 9.168, 25.214], [-5.241, 7.473, 25.847], [-2.326, 6.745, 25.848], [-7.426, 5.288, 25.85], [-4.513, 4.56, 25.85], [-1.599, 3.831, 25.848], [1.314, 3.103, 25.849], [-8.882, 11.115, 25.849], [0.586, 6.016, 25.851], [-0.872, 0.918, 25.849], [-11.068, 8.93, 25.849], [-8.154, 8.202, 25.849], [-5.969, 10.386, 25.847], [-4.015, 6.25, 27.421], [-1.102, 5.52, 27.424], [-1.831, 8.436, 27.42], [-3.286, 3.336, 27.422], [-0.374, 2.609, 27.422], [-10.571, 10.62, 27.424], [-7.656, 9.892, 27.423], [1.811, 4.793, 27.423], [-8.385, 12.804, 27.426], [-9.844, 7.706, 27.422], [-6.926, 6.977, 27.423], [-4.743, 9.162, 27.425], [-5.716, 5.762, 29.022], [-2.804, 5.035, 29.019], [-3.532, 7.948, 29.02], [-0.618, 7.219, 29.016], [-2.074, 2.121, 29.018], [0.839, 1.392, 29.02], [-9.356, 9.403, 29.022], [0.11, 4.306, 29.023], [3.024, 3.577, 29.019], [-7.172, 11.589, 29.019], [-8.628, 6.49, 29.019], [-6.444, 8.676, 29.021], [-5.228, 7.458, 29.022], [-2.314, 6.73, 29.02], [-7.412, 5.273, 29.021], [-4.5, 4.546, 29.02], [-1.586, 3.817, 29.022], [1.327, 3.088, 29.024], [-8.87, 11.101, 29.023], [0.599, 6.002, 29.023], [-0.858, 0.904, 29.024], [-11.054, 8.916, 29.022], [-8.14, 8.187, 29.019], [-5.955, 10.371, 29.023], [-4.016, 6.252, 30.61], [-1.104, 5.521, 30.613], [-1.835, 8.429, 30.606], [-3.288, 3.331, 30.606], [-0.376, 2.604, 30.608], [-10.571, 10.619, 30.612], [-7.656, 9.893, 30.608], [1.811, 4.792, 30.608], [-8.385, 12.801, 30.612], [-9.843, 7.701, 30.606], [-6.931, 6.974, 30.612], [-4.742, 9.16, 30.619], [-5.243, 7.478, 32.206], [-2.334, 6.751, 32.207], [-7.431, 5.288, 32.21], [-4.52, 4.564, 32.187], [-1.605, 3.833, 32.194], [1.311, 3.106, 32.2], [-8.884, 11.12, 32.201], [0.58, 6.019, 32.203], [-0.877, 0.922, 32.204], [-11.07, 8.93, 32.197], [-8.155, 8.202, 32.186], [-5.972, 10.389, 32.207]]}}], "notes_on_the_results": {"notes": ["the search could add or remove atoms at the chemical potentials given, as if from a reservoir, and the interface energy includes what that gained; had the two crystals been their only source, with pure elements left over, the same cells would give 1.96 J/m², or less if those elements reacted in turn"]}, "run_times": ["structure search with the learned potential PET-MAD, 3 runs (300 to 325 atoms): 2,297 to 3,048 s each on 16 vCPUs (AMD EPYC).", "r²SCAN relaxation in our DFT code, 2 runs (313 to 325 atoms): 205 to 317 s each on 60 vCPUs (AMD EPYC).", "r²SCAN single point in our DFT code (313 atoms): 530 s on 60 vCPUs (AMD EPYC).", "r²SCAN single point in our DFT code (325 atoms): 195 s on 60 vCPUs (AMD EPYC)."]}